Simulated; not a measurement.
{"formula": "YNiGa4", "space_group": "Cmcm", "property": "Seebeck coefficient against doping and temperature", "of": {"carriers": "holes"}, "method": {"name": "Boltzmann equation at a constant relaxation time, on r²SCAN's bands with spin–orbit coupling", "program": "The DFT code and BoltzTraP2 26.3.1", "known_error": "In our tests on six undoped semimetals at 300 K, it had the wrong sign in four, and missed the measured coefficients by 9 to 177 μV/K. In later tests with the DFT code on ScAs and WSi₂, whose bands overlap by over 1 eV, it had the right signs, and missed their small coefficients by up to 7 μV/K. Our only test on a doped crystal whose bands overlap by over 0.1 eV in r²SCAN was Cu₃SbSe₄, which is really a semiconductor, and there it missed measured coefficients by up to 340 μV/K."}, "notes": ["Each mass is that of one parabolic band with as many holes and the same conductivity or Seebeck coefficient. Those are of the holes alone, and count the undoped crystal's own among them.", "The values without an axis are for grains of all orientations side by side.", "While one sign of carrier conducts, the coefficient depends on how the relaxation time changes with energy, and not on its length. The second set of values has scattering in proportion to the density of states, which in doped crystals missed measurements by more, nearly always falling short, and sometimes had the wrong sign. Among undoped semimetals it had the measured sign in CoSi, NbP, NbAs, TaAs and ScAs, but on r²SCAN's bands not in Fe₂VAl.", "Doping only moves the Fermi level in the static crystal's bands, which is crude at 10²¹ per cm³. Phonon drag and polarons are left out, and whether the crystal can be so doped or so heated isn't calculated."], "caution": "Some of these results are doubtful; see the notes after them.", "structure": {"cell": {"a": 4.06, "b": 15.184, "c": 6.543}, "sites": [["Y", "4c", 0, 0.3815, 0.25], ["Ni", "4c", 0, 0.7242, 0.25], ["Ga", "4a", 0, 0, 0], ["Ga", "4c", 0, 0.5717, 0.25], ["Ga", "8f", 0, 0.1865, 0.0524]], "relaxed_in": "r²SCAN", "starting_structure": "a calculated one from the Materials Project"}, "values": {"seebeck_coefficient_microvolt_per_K": null}, "ground_state": {"method": "r²SCAN", "program": "dft", "energy_above_hull_meV_per_atom": 8, "magnetic_order": "none"}, "notes_on_the_results": {"notes": ["The interpolation misses further points by about 33 meV and puts a band edge 60 meV beyond every calculated level, which is more than our check allows. So the figures are only a guide, and aren't counted as this crystal's values.", "The undoped crystal's own electrons and holes change the coefficient by 10 μV/K or more up to 10²¹ per cm³ at 300 K, up to 10²¹ at 600 K and up to 10²¹ at 900 K, and the second set's often at heavier doping and lower temperature too. Those values hang on the overlap, and on giving electrons and holes the same relaxation time.", "The bands have an overlap of 2.41 eV, against an overlap of 2.38 eV without spin–orbit coupling. A narrow gap or an overlap can change much with the method, and these results with it.", "Within 0.3 eV of their top, the valence bands have maxima at a point near k = (0.03, 0.18, 0.03) (4 valleys) and at a point near k = (0, 0, 0.3) (2 valleys, 0.30 eV lower). Here k is in the reciprocal axes of the conventional cell. Valleys with a barrier of under 15 meV between them count as one.", "BoltzTraP2 interpolated the bands from 775 k-points that symmetry leaves distinct, and misses further points in and around the overlap by about 33 meV.", "If the real crystal has a gap, even HSE06 may leave it too narrow or closed, since the structure was relaxed without one, which can move the bonds that set it.", "The undoped values hang on the overlap, and the coefficient above all on the assumption that electrons and holes have the same relaxation time.", "The highest power factor is sought among the dopings of 10¹⁷ to 10²¹ per cm³ that give the coefficient the carriers' own sign, and leave the Fermi level within 0.5 eV of the overlap. At 300, 600 and 900 K it is still rising at one of those limits. At 300, 600 and 900 K its coefficient is under 100 μV/K in size, so the carriers' own conduction of heat would leave a poor thermoelectric."]}, "run_times": {"this_property": ["r²SCAN+SOC single point with band energies, 7 runs (12 atoms, 320 k-points): from 42 s (bands at 42 k-points) to 69 s (bands at 127 k-points) on 16 vCPUs (AMD EPYC), summing to 7.1 min.", "BoltzTraP2, band interpolation and Boltzmann transport (12 atoms, 19 bands, 775 irreducible k-points): 28 s on 4 vCPUs (Intel Xeon).", "BoltzTraP2, band interpolation and search for valleys (12 atoms, 19 bands, 775 irreducible k-points): 19 s on 4 vCPUs (Intel Xeon).", "Together these used 1.9 vCPU-hours."]}}